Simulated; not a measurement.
{"series": "Wet etching of Si(OSiH₃)(OH)₂–OSiH₃, with 4 further water molecules", "what_changes": "the etchant", "about": "These values are gathered from the members' own records, and the series may have further members that aren't given here. A pair of members is compared in the methods that have both. The methods disagree on it if two put it in opposite orders, each by more than any stated margin, and it's otherwise too close to tell if one is within that margin. Signs are counted likewise. A percentage is null where the mean size is within the margin. Agreement between methods doesn't show that they're right.", "quantities": [{"quantity": "the free-energy barrier at 25 °C, in kJ/mol, as the largest rise from the separate reactants, their complex or an intermediate", "methods_and_checks": ["Each cluster is a free molecule, whose name gives the bond that breaks after a dash, or as atoms 1 and 2 of its SMILES, and one step's rate isn't a film's etch rate. The functionals' values are def2-TZVPD single points by PySCF 2.15.1, in SMD water unless another continuum is named, on B3LYP-D4's structures, which a learned potential proposed, and with B3LYP-D4's vibrations. Any CCSD(T) is Psi4 1.11's DLPNO, with MP2's correction to the basis limit and ωB97M-V's solvation. The separate reactants are the cluster alone, and the etchant with its waters, each at 1 mol/L but for water, which is pure. Every method's barrier is along the path whose top is the lowest found by ωB97M-V, though it may start from a minimum beside that path, and every method's highest free energy is on that same path, which needn't be the lowest by the other methods. These calculations missed their check against measurements. ωB97M-V's barriers are 13 kJ/mol (17%) off on average for molecules in water, and order 49 of 53 clearly different pairs rightly, but its differences are about as far off as the measured ones are large. Against films' etch rates it's 27 kJ/mol (30%) off for Si, Ge and their compounds, and 44 (54%) too low for metals' oxides. It orders only 24 of 35 clear pairs of films rightly, and wrongly makes nitride faster than silica in dilute HF, and Ge slower than Si in H₂O₂.", {"for": ["OH⁻", "H₃O⁺ (hydrolysis)"], "about": "Water's own path also runs in such a bath, so a barrier above water's doesn't mean that this etchant slows the step."}, {"for": ["H₃O⁺ (hydrolysis)"], "about": "H₃O⁺ has to stay beside the bond, and one of its own few waters attacks, so its barrier is probably higher than in a bath. "}], "members": [{"member": "water", "note": "Associative.", "PBE0-D3(BJ)": 75.6, "r²SCAN-D4": 67.4, "LC-ωPBE-D3(BJ)": 79.9, "ωB97M-V in C-PCM": 92.1}, {"member": "OH⁻", "note": "Associative.", "ωB97M-V": 63.6, "PBE0-D3(BJ)": 71.4, "r²SCAN-D4": 65.8, "LC-ωPBE-D3(BJ)": 69.9, "ωB97M-V in C-PCM": 59.8}, {"member": "H₃O⁺ (hydrolysis)", "note": "Associative.", "PBE0-D3(BJ)": 83.2, "r²SCAN-D4": 79.0, "LC-ωPBE-D3(BJ)": 79.6, "ωB97M-V in C-PCM": 80.5}, {"member": "HF", "note": "Associative.", "ωB97M-V": 59.5, "PBE0-D3(BJ)": 61.1, "r²SCAN-D4": 50.0, "LC-ωPBE-D3(BJ)": 64.1, "ωB97M-V in C-PCM": 69.3}, {"member": "F⁻", "note": "Associative.", "ωB97M-V": 76.8, "PBE0-D3(BJ)": 76.7, "r²SCAN-D4": 65.3, "LC-ωPBE-D3(BJ)": 88.5, "ωB97M-V in C-PCM": 67.6}, {"member": "HF₂⁻", "note": "Associative.", "ωB97M-V": 50.6, "PBE0-D3(BJ)": 53.5, "r²SCAN-D4": 35.8, "LC-ωPBE-D3(BJ)": 61.1, "ωB97M-V in C-PCM": 52.7}, {"member": "H₃PO₄", "note": "Associative.", "ωB97M-V": 67.8, "PBE0-D3(BJ)": 67.8, "r²SCAN-D4": 66.9, "LC-ωPBE-D3(BJ)": 66.4, "ωB97M-V in C-PCM": 72.9}]}, {"quantity": "the path's highest free energy above the separate reactants at 25 °C, in kJ/mol", "methods_and_checks": ["Each cluster is a free molecule, whose name gives the bond that breaks after a dash, or as atoms 1 and 2 of its SMILES, and one step's rate isn't a film's etch rate. The functionals' values are def2-TZVPD single points by PySCF 2.15.1, in SMD water unless another continuum is named, on B3LYP-D4's structures, which a learned potential proposed, and with B3LYP-D4's vibrations. Any CCSD(T) is Psi4 1.11's DLPNO, with MP2's correction to the basis limit and ωB97M-V's solvation. The separate reactants are the cluster alone, and the etchant with its waters, each at 1 mol/L but for water, which is pure. Every method's barrier is along the path whose top is the lowest found by ωB97M-V, though it may start from a minimum beside that path, and every method's highest free energy is on that same path, which needn't be the lowest by the other methods. These calculations missed their check against measurements. ωB97M-V's barriers are 13 kJ/mol (17%) off on average for molecules in water, and order 49 of 53 clearly different pairs rightly, but its differences are about as far off as the measured ones are large. Against films' etch rates it's 27 kJ/mol (30%) off for Si, Ge and their compounds, and 44 (54%) too low for metals' oxides. It orders only 24 of 35 clear pairs of films rightly, and wrongly makes nitride faster than silica in dilute HF, and Ge slower than Si in H₂O₂.", {"for": ["OH⁻", "H₃O⁺ (hydrolysis)"], "about": "Water's own path also runs in such a bath, so a barrier above water's doesn't mean that this etchant slows the step."}, {"for": ["H₃O⁺ (hydrolysis)"], "about": "H₃O⁺ has to stay beside the bond, and one of its own few waters attacks, so its barrier is probably higher than in a bath. "}], "members": [{"member": "water", "PBE0-D3(BJ)": 75.6, "r²SCAN-D4": 67.4, "LC-ωPBE-D3(BJ)": 79.9, "ωB97M-V in C-PCM": 92.1}, {"member": "OH⁻", "ωB97M-V": 47.3, "PBE0-D3(BJ)": 51.0, "r²SCAN-D4": 44.0, "LC-ωPBE-D3(BJ)": 56.0, "ωB97M-V in C-PCM": 39.5}, {"member": "H₃O⁺ (hydrolysis)", "PBE0-D3(BJ)": 83.2, "r²SCAN-D4": 79.0, "LC-ωPBE-D3(BJ)": 79.6, "ωB97M-V in C-PCM": 80.5}, {"member": "HF", "ωB97M-V": 59.5, "PBE0-D3(BJ)": 61.1, "r²SCAN-D4": 50.0, "LC-ωPBE-D3(BJ)": 64.1, "ωB97M-V in C-PCM": 69.3}, {"member": "F⁻", "ωB97M-V": 76.8, "PBE0-D3(BJ)": 76.7, "r²SCAN-D4": 65.3, "LC-ωPBE-D3(BJ)": 88.5, "ωB97M-V in C-PCM": 67.6}, {"member": "HF₂⁻", "ωB97M-V": 50.6, "PBE0-D3(BJ)": 53.5, "r²SCAN-D4": 35.8, "LC-ωPBE-D3(BJ)": 61.1, "ωB97M-V in C-PCM": 52.7}, {"member": "H₃PO₄", "ωB97M-V": 67.8, "PBE0-D3(BJ)": 67.8, "r²SCAN-D4": 66.9, "LC-ωPBE-D3(BJ)": 66.4, "ωB97M-V in C-PCM": 72.9}]}, {"quantity": "the free energy of the whole reaction with the neutral reagent, between separate molecules with no explicit water at 25 °C, in kJ/mol", "methods_and_checks": ["Each cluster is a free molecule, whose name gives the bond that breaks after a dash, or as atoms 1 and 2 of its SMILES, and one step's rate isn't a film's etch rate. The functionals' values are def2-TZVPD single points by PySCF 2.15.1, in SMD water unless another continuum is named, on B3LYP-D4's structures, which a learned potential proposed, and with B3LYP-D4's vibrations. Any CCSD(T) is Psi4 1.11's DLPNO, with MP2's correction to the basis limit and ωB97M-V's solvation. The separate reactants are the cluster alone, and the etchant with its waters, each at 1 mol/L but for water, which is pure.", "Against eight measured equilibria, ωB97M-V's net reactions are 28 kJ/mol (109%) too favourable for the four in which HF replaces a borate's OH, and 6 (47%) off on average for the rest.", {"for": ["HF"], "about": "Against the NBS tables (Wagman et al., J. Phys. Chem. Ref. Data 11, Suppl. 2, 1982), ωB97M-V in SMD hydrates a lone HF 14 kJ/mol (43%) too weakly, and a water 4 kJ/mol (16%) too strongly, which by itself makes the side with HF too high."}], "members": [{"member": "water", "ωB97M-V": 6.2, "PBE0-D3(BJ)": 7.0, "r²SCAN-D4": 5.2, "LC-ωPBE-D3(BJ)": 8.9, "CCSD(T)": 8.4, "ωB97M-V in C-PCM": 6.6}, {"member": "HF", "ωB97M-V": -26.8, "PBE0-D3(BJ)": -24.6, "r²SCAN-D4": -29.7, "LC-ωPBE-D3(BJ)": -23.0, "CCSD(T)": -25.6, "ωB97M-V in C-PCM": -24.1}, {"member": "H₃PO₄", "ωB97M-V": 14.0, "PBE0-D3(BJ)": 14.1, "r²SCAN-D4": 15.2, "LC-ωPBE-D3(BJ)": 12.8, "CCSD(T)": 15.6, "ωB97M-V in C-PCM": 17.2}], "agreement": {"margin": 4.0, "all methods": {"on_each_member's_sign": {"agree": 3, "disagree": 0}, "on_each_pair's_order": {"agree": 2, "disagree": 0, "too_close_to_tell": 1}}, "PBE0-D3(BJ) against ωB97M-V": {"on_each_member's_sign": {"agree": 3, "disagree": 0}, "on_each_pair's_order": {"agree": 3, "disagree": 0}, "mean_difference": 1.03, "mean_absolute_difference_as_percent_of_the_mean_size": 6.6, "mean_absolute_difference_in_changes_between_members_as_percent_of_their_mean_size": 5.1}, "r²SCAN-D4 against ωB97M-V": {"on_each_member's_sign": {"agree": 3, "disagree": 0}, "on_each_pair's_order": {"agree": 3, "disagree": 0}, "mean_difference": -0.9, "mean_absolute_difference_as_percent_of_the_mean_size": 10.9, "mean_absolute_difference_in_changes_between_members_as_percent_of_their_mean_size": 10.0}, "LC-ωPBE-D3(BJ) against ωB97M-V": {"on_each_member's_sign": {"agree": 3, "disagree": 0}, "on_each_pair's_order": {"agree": 2, "disagree": 0, "too_close_to_tell": 1}, "mean_difference": 1.77, "mean_absolute_difference_as_percent_of_the_mean_size": 16.4, "mean_absolute_difference_in_changes_between_members_as_percent_of_their_mean_size": 12.3}, "CCSD(T) against ωB97M-V": {"on_each_member's_sign": {"agree": 3, "disagree": 0}, "on_each_pair's_order": {"agree": 3, "disagree": 0}, "mean_difference": 1.67, "mean_absolute_difference_as_percent_of_the_mean_size": 10.6, "mean_absolute_difference_in_changes_between_members_as_percent_of_their_mean_size": 2.5}, "ωB97M-V in C-PCM against ωB97M-V": {"on_each_member's_sign": {"agree": 3, "disagree": 0}, "on_each_pair's_order": {"agree": 3, "disagree": 0}, "mean_difference": 2.1, "mean_absolute_difference_as_percent_of_the_mean_size": 13.4, "mean_absolute_difference_in_changes_between_members_as_percent_of_their_mean_size": 6.9}}}]}